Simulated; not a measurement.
{"formula": "GeS2", "space_group": "P4_2/nmc", "property": "band gap", "method": {"name": "HSE06, without phonons or spin–orbit coupling, but for the values that name the coupling", "program": "dft", "known_error": "In our tests on 150 semiconductors to which it gave 1 to 4 eV, HSE06 missed the measured gap by 0.3 eV on average, and was up to about 1 eV too narrow in ionic ones."}, "notes": ["HSE06's band edges were sought on its k-mesh, at points where the ground state's bands lie at or near their edges, and where its own levels pointed to a narrower gap. So a place that symmetry doesn't fix is usually taken from those bands, and is only rough.", "Coordinates of k are in the reciprocal axes of the conventional cell.", "The remaining notes are on the crystal's structure and ground state.", "A real form can lie above another if it is made at high pressure or temperature. DFT can also misrank two forms, as r²SCAN puts rutile above anatase, and hcp Co above bcc."], "caution": "The crystal's structure or ground state is in some doubt; see the notes after the results.", "structure": {"origin_choice": 2, "cell": {"a": 3.476, "c": 11.007}, "sites": [["Ge", "2a", 0.75, 0.25, 0.75], ["S", "4d", 0.25, 0.25, 0.1221]], "relaxed_in": "r²SCAN+rVV10", "starting_structure": "a calculated one from the Materials Project"}, "values": {"band_gap_eV": 2.26, "gap_type": "indirect", "valence_top_at": "near k = (0.42, 0, 0.25)", "conduction_bottom_at": "Γ", "least_direct_gap_eV": 2.45, "least_direct_gap_at": "Γ", "band_gap_with_spin_orbit_eV": 2.27}, "measured": ["Measured on GeS2 (phase not stated): band gap 3.4 eV.", "Measured on GeS2 (amorphous): optical gap 3.15 eV."], "ground_state": {"method": "r²SCAN+rVV10", "program": "dft", "energy_above_hull_meV_per_atom": 26, "band_gap_eV": 1.51, "magnetic_order": "none"}, "notes_on_the_results": {"notes": ["The gap with spin–orbit coupling is HSE06's, plus the 0.01 eV that the coupling adds to the gap in r²SCAN on this structure.", "The remaining notes are on the crystal's structure and ground state.", "The crystal lies 26 meV per atom above another structure of this formula, a measured one (COD 1528803) in space group I-42d, whose strongest bonds, judged by their lengths, form a three-dimensional network."]}, "run_times": {"this_property": ["HSE06 single point with band energies (6 atoms, 98 k-points, bands at 4 k-points): 24 s on 16 vCPUs (Intel Xeon).", "r²SCAN single point, 2 runs (6 atoms): 3 s (64 k-points) and 8 s (288 k-points) on 4 vCPUs (Intel Xeon).", "r²SCAN single point with band energies, 2 runs (6 atoms, 64 k-points): 4 s (bands at 21 k-points) and 7 s (bands at 67 k-points) on 4 vCPUs (Intel Xeon).", "r²SCAN+SOC single point with band energies (6 atoms, 64 k-points, with a search for the band edges): 28 s on 16 vCPUs (AMD EPYC).", "Together these used 15 vCPU-minutes.", "Of these, the runs added for a study of the band edges with spin–orbit coupling used 8.9 vCPU-minutes."]}}